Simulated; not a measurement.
{"formula": "MgTi2O2(PO4)2", "space_group": "Fdd2", "property": "electric field gradients and quadrupole couplings", "method": {"name": "r²SCAN", "program": "dft", "known_error": "In our tests on 74 crystals, 83 quadrupole couplings of various elements lay typically 10% from the measured ones, and within 25% four times in five, though small ones can be far off."}, "notes": ["The gradients are for atoms at rest. Vzz is the tensor's principal value of largest size. A coupling is the size of eQVzz/h, for the isotope's tabulated quadrupole moment Q (Stone, IAEA, INDC(NDS)-0833, 2021). A site's number counts its element's sites in the structure's order.", "The remaining notes are on the crystal's structure and ground state.", "In a wide-gap oxide of Ti, V, Nb, Ta, Mo or W, the gap in r²SCAN is typically 0 to 15% below the measured edge of absorption, by our tests."], "caution": "Some of these results are doubtful; see the notes after them.", "values": {"sites": {"Mg": {"Vzz_1e21_V_per_m2": -1.51, "asymmetry": 0.51, "isotope": "25Mg", "quadrupole_coupling_size_MHz": 7.26, "highest_NQR_line_MHz": 2.08}, "Ti": {"Vzz_1e21_V_per_m2": -9.69, "asymmetry": 0.39, "Vzz_axis": "at 23° to its shortest bond (to O)", "isotope": "49Ti", "quadrupole_coupling_size_MHz": 57.8, "highest_NQR_line_MHz": 12.2}, "P": {"Vzz_1e21_V_per_m2": -3.3, "asymmetry": 0.93}, "O1": {"Vzz_1e21_V_per_m2": 3.45, "asymmetry": 0.38, "isotope": "17O", "quadrupole_coupling_size_MHz": 2.13, "highest_NQR_line_MHz": 0.623}, "O2": {"Vzz_1e21_V_per_m2": 9.79, "asymmetry": 0.64, "isotope": "17O", "quadrupole_coupling_size_MHz": 6.06, "highest_NQR_line_MHz": 1.7}, "O3": {"Vzz_1e21_V_per_m2": 9.23, "asymmetry": 0.23, "isotope": "17O", "quadrupole_coupling_size_MHz": 5.71, "highest_NQR_line_MHz": 1.7}, "O4": {"Vzz_1e21_V_per_m2": 9.19, "asymmetry": 0.38, "isotope": "17O", "quadrupole_coupling_size_MHz": 5.69, "highest_NQR_line_MHz": 1.66}, "O5": {"Vzz_1e21_V_per_m2": 9.3, "asymmetry": 0.08, "isotope": "17O", "quadrupole_coupling_size_MHz": 5.76, "highest_NQR_line_MHz": 1.72}}}, "structure": {"cell": {"a": 10.992, "b": 17.492, "c": 7.373}, "sites": [["Mg", "8a", 0, 0, 0], ["Ti", "16b", 0.1217, 0.1588, 0.5878], ["P", "16b", 0.0113, 0.188, 0.0008], ["O", "16b", 0.0105, 0.1019, 0.4744], ["O", "16b", 0.0191, 0.3863, 0.6044], ["O", "16b", 0.0278, 0.166, 0.8011], ["O", "16b", 0.1052, 0.2583, 0.4963], ["O", "16b", 0.1151, 0.2325, 0.0789]], "relaxed_in": "r²SCAN", "starting_structure": "a calculated one from the Alexandria database"}, "ground_state": {"method": "r²SCAN", "program": "dft", "energy_above_hull_meV_per_atom": 91, "magnetic_order": "none"}, "notes_on_the_results": {"notes": ["Where the asymmetry is near 1, Vzz's sign and axis say little.", "The remaining notes are on the crystal's structure and ground state.", "The crystal lies 91 meV per atom above another structure of this formula, one from the Materials Project in space group P2_1/c."]}, "run_times": {"this_property": ["r²SCAN single point with electric field gradients (30 atoms, 135 k-points): 14 s on 16 vCPUs (AMD EPYC)."]}}